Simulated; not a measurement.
{"formula": "C10H15ClN4O2S", "space_group": "P-1", "property": "band gap under pressure", "method": {"name": "r²SCAN+rVV10, from cells of slightly less and more volume with the shape and atoms relaxed, at 0 K", "program": "dft", "known_error": "In our tests of r²SCAN on nine mostly stiff crystals without moments, the gap's dE/d ln V was on average 1.0 eV from the measured one and its dE/dP 7 meV per GPa, though a soft crystal's error per GPa can be many times that."}, "notes": ["Its molecules, chains or layers are only weakly bound to one another, so the modulus, and any slope per GPa, is rough."], "caution": "Some of these results are doubtful; see the notes after them.", "structure": {"cell": {"a": 7.555, "b": 7.925, "c": 12.3, "alpha": 76.02, "beta": 77.1, "gamma": 63.02}, "sites": [["C", "2i", 0.0312, 0.2943, 0.196], ["C", "2i", 0.0315, 0.0194, 0.684], ["C", "2i", 0.0881, 0.9701, 0.2108], ["C", "2i", 0.0891, 0.6868, 0.7016], ["C", "2i", 0.1254, 0.8452, 0.6396], ["C", "2i", 0.1814, 0.7952, 0.1574], ["C", "2i", 0.1784, 0.4971, 0.6611], ["C", "2i", 0.258, 0.8293, 0.5342], ["C", "2i", 0.42, 0.1398, 0.3254], ["C", "2i", 0.4249, 0.7326, 0.8519], ["H", "2i", 0.0638, 0.4097, 0.1427], ["H", "2i", 0.0676, 0.7813, 0.1226], ["H", "2i", 0.0958, 0.4136, 0.7076], ["H", "2i", 0.1416, 0.1504, 0.5578], ["H", "2i", 0.1998, 0.1255, 0.0772], ["H", "2i", 0.168, 0.5152, 0.5717], ["H", "2i", 0.2412, 0.667, 0.2204], ["H", "2i", 0.3015, 0.8008, 0.0905], ["H", "2i", 0.2822, 0.7967, 0.9043], ["H", "2i", 0.3402, 0.6918, 0.5046], ["H", "2i", 0.3888, 0.3549, 0.7567], ["H", "2i", 0.4134, 0.0102, 0.8047], ["H", "2i", 0.419, 0.6349, 0.8054], ["H", "2i", 0.4577, 0.3481, 0.0929], ["H", "2i", 0.4912, 0.8414, 0.3583], ["O", "2i", 0.0511, 0.1788, 0.6311], ["O", "2i", 0.3869, 0.3931, 0.6746], ["N", "2i", 0.1138, 0.1275, 0.1562], ["N", "2i", 0.277, 0.9827, 0.479], ["N", "2i", 0.4025, 0.9744, 0.3837], ["N", "2i", 0.4615, 0.8854, 0.7736], ["S", "2i", 0.3034, 0.3472, 0.3756], ["Cl", "2i", 0.3068, 0.2287, 0.9189]], "relaxed_in": "r²SCAN+rVV10", "starting_structure": "a measured one from the Crystallography Open Database"}, "values": {"gap_slope_with_pressure_meV_per_GPa": -73.2, "gap_slope_with_log_volume_eV": 0.91, "least_direct_gap_slope_with_log_volume_eV": 0.81, "hydrostatic_bulk_modulus_GPa": 12.4}, "ground_state": {"method": "r²SCAN+rVV10", "program": "dft", "energy_above_hull_meV_per_atom": 216, "band_gap_eV": 1.97, "magnetic_order": "none"}, "notes_on_the_results": {"notes": ["With 2% less and more volume (steps of 0.02 in ln V), and the shape and atoms relaxed, the pressure changes by +0.27 and −0.23 GPa, which is a bulk modulus of 12.4 GPa. Each 1% of volume changes a by 0.42%, b by 0.23% and c by 0.52%, and the angles too.", "The r²SCAN+rVV10 gap changes by −20 meV when squeezed and by +16 meV when stretched, so dE/d ln V is 0.91 eV and dE/dP is −73.2 meV per GPa.", "The least direct gap changes by −18 meV when squeezed and by +15 meV when stretched, so its dE/d ln V is 0.81 eV and its dE/dP is −64.9 meV per GPa.", "A slope of under 1 eV in the volume is within the method's error, so even its sign is unsure.", "The remaining notes are on the crystal's structure and ground state.", "In our tests on crystals of molecules, so narrow a gap in r²SCAN+rVV10 was typically 25 to 40% narrower than HSE06's, which may itself be too narrow."]}, "run_times": {"this_property": ["r²SCAN+rVV10 relaxation in a fixed cell, 11 runs (66 atoms, 75 k-points): from 41 s (1 step) to 3.5 min (11 steps) on 16 vCPUs (Intel Xeon), summing to 25 min.", "r²SCAN+rVV10 single point with band energies, 3 runs (66 atoms, 18 k-points, bands at 22 k-points): 13 to 23 s each on 16 vCPUs (Intel Xeon), summing to 57 s.", "Together these used 6.9 vCPU-hours."]}}